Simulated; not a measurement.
{"formula": "CoIrSi", "space_group": "Pnma", "property": "electric field gradients and quadrupole couplings", "method": {"name": "r²SCAN", "program": "dft", "known_error": "These runs use the DFT code's usual PAW data, as the ground state did."}, "notes": ["The gradients are for atoms at rest. Vzz is the tensor's principal value of largest size. A coupling is the size of eQVzz/h, for the isotope's tabulated quadrupole moment Q (Stone, IAEA, INDC(NDS)-0833, 2021).", "Spin–orbit coupling is left out, which can move the gradients at and beside Ir. In our tests it moved some heavy elements' by next to nothing, and Bi's in Bi₂Se₃ by over half.", "The gradients are those of the magnetic state, whose order, uneven filling of the orbitals or slight distortion can give a site a gradient or an asymmetry that the structure's symmetry forbids. Where it makes a site's atoms differ, the largest is given. An NQR line leaves out the hyperfine field of that order, which would split it.", "The remaining notes are on the crystal's structure and ground state.", "r²SCAN puts the magnetic metals Cr, Fe and Co too low in energy beside many of their compounds, so one that has been made can seem unstable, most of all where that element is among its competing phases.", "r²SCAN can give a metal moments that are too large, or that the real one lacks, and can choose the wrong order."], "caution": "Some of these results are doubtful; see the notes after them.", "values": {"sites": {"Co": {"Vzz_1e21_V_per_m2": 2.91, "asymmetry": 0.67, "isotope": "59Co", "quadrupole_coupling_size_MHz": 29.5, "highest_NQR_line_MHz": 6.03}, "Ir": {"Vzz_1e21_V_per_m2": 8.28, "asymmetry": 0.44, "Vzz_axis": "along a (towards a neighbouring Si)", "isotope": "191Ir", "quadrupole_coupling_size_MHz": 163, "highest_NQR_line_MHz": 84.3}, "Si": {"Vzz_1e21_V_per_m2": 3.42, "asymmetry": 0.03}}}, "structure": {"cell": {"a": 5.058, "b": 3.897, "c": 7.431}, "sites": [["Co", "4c", 0.0308, 0.25, 0.2202], ["Ir", "4c", 0.1833, 0.25, 0.5614], ["Si", "4c", 0.1886, 0.25, 0.8916]], "relaxed_in": "r²SCAN", "starting_structure": "a calculated one from the Alexandria database"}, "ground_state": {"method": "r²SCAN", "program": "dft", "energy_above_hull_meV_per_atom": 33, "magnetic_order": "ferromagnetic"}, "notes_on_the_results": {"notes": ["By Löwdin's projections in the DFT code, Ir's d orbitals hold 8.15 electrons, and dxy + dx²−y² − (dxz + dyz)/2 − dz² is +0.01, with z along the axis of Vzz. These counts move charge from anions to cations, so they compare only between sites with like neighbours, and to about 0.03 electron. A positive imbalance makes Vzz more positive, but uneven p orbitals, which aren't counted, often outweigh it.", "The gradient at Ir is less sure than the known error says.", "At Co and Si, a coarser mesh of k-points may change the gradient by up to a quarter, or by 0.04 × 10²¹ V/m² where it is small."]}, "run_times": {"this_property": ["r²SCAN single point with electric field gradients (12 atoms, 1,296 k-points, spin-polarised): 46 s on 16 vCPUs (Intel Xeon).", "r²SCAN single point with electric field gradients on a coarser k-mesh as a check (12 atoms, 630 k-points, spin-polarised): 2.9 min on 4 vCPUs (Intel Xeon).", "r²SCAN single point (12 atoms, 768 k-points, spin-polarised): 48 s on 16 vCPUs (Intel Xeon).", "Together these used 37 vCPU-minutes."]}}